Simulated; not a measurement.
{"formula": "AgCd3Cl8", "space_group": "C2/m", "property": "altermagnetism and spin splitting", "method": {"name": "r²SCAN+rVV10", "program": "dft", "known_error": "Its classing of a given order agreed with a second analysis for all 137 antiferromagnets in our tests, so it is as sure as the calculated order and structure."}, "notes": ["These values belong to the calculated collinear order, which may well not be the real one, and another order would have others.", "In the calculated order, spins are opposed in all of the Ag–Ag pairs at 7.22 Å and in none at 7.35 Å. The real crystal's pattern can be another.", "The remaining notes are on the crystal's structure and ground state.", "Without a U, the gap in r²SCAN+rVV10 of a compound with moments on an open d shell can be several times too narrow.", "r²SCAN+rVV10 can choose the wrong magnetic order, or give one to a crystal that really has none."], "structure": {"cell": {"a": 12.183, "b": 7.75, "c": 7.354, "beta": 122.83}, "sites": [["Ag", "2a", 0, 0, 0], ["Cd", "2b", 0, 0.5, 0], ["Cd", "4f", 0.25, 0.25, 0.5], ["Cl", "4i", 0.2384, 0, 0.2337], ["Cl", "4i", 0.2435, 0, 0.7356], ["Cl", "8j", -0.0019, 0.2567, 0.2473]], "relaxed_in": "r²SCAN+rVV10", "starting_structure": "a calculated one from the Alexandria database"}, "values": {"is_altermagnet": false, "largest_spin_moment_within_a_sphere_μB": 0.37}, "ground_state": {"method": "r²SCAN+rVV10", "program": "dft", "energy_above_hull_meV_per_atom": 18, "magnetic_order": "antiferromagnetic"}, "notes_on_the_results": {"notes": ["It isn't an altermagnet, since a translation takes one spin's atoms to the other's, which makes the two spins' bands the same at every k-point. None of the orders that were searched is one."]}}